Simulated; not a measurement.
{"formula": "Ti10Sn6Si", "space_group": "P-31m", "property": "electric field gradients and quadrupole couplings", "method": {"name": "r²SCAN", "program": "dft", "known_error": "In our tests on 74 crystals, none a known magnet or with a U, 83 quadrupole couplings lay typically 10% from the measured ones, but small ones can be far off, and in four salts with nearly degenerate d orbitals Fe's Mössbauer splittings were mostly 1.6 to 3 times too large."}, "notes": ["The gradients are for atoms at rest. Vzz is the tensor's principal value of largest size. A coupling is the size of eQVzz/h, for the isotope's tabulated quadrupole moment Q (Stone, IAEA, INDC(NDS)-0833, 2021). A site's number counts its element's sites in the structure's order.", "Spin–orbit coupling is left out, which can move the gradients at and beside Sn. In our tests it moved some heavy elements' by next to nothing, and Bi's in Bi₂Se₃ by over half.", "The gradients are those of the magnetic state, whose order, uneven filling of the orbitals or slight distortion can give a site a gradient or an asymmetry that the structure's symmetry forbids. Where it makes a site's atoms differ, the largest is given. An NQR line leaves out the hyperfine field of that order, which would split it."], "caution": "Some of these results are doubtful; see the notes after them.", "values": {"sites": {"Ti1": {"Vzz_1e21_V_per_m2": -2.12, "asymmetry": 0.0, "Vzz_axis": "along c (towards a neighbouring Ti)", "isotope": "49Ti", "quadrupole_coupling_size_MHz": 12.7, "highest_NQR_line_MHz": 2.72}, "Ti2": {"Vzz_1e21_V_per_m2": -3.16, "asymmetry": 0.0, "Vzz_axis": "along c (towards a neighbouring Ti)", "isotope": "49Ti", "quadrupole_coupling_size_MHz": 18.8, "highest_NQR_line_MHz": 4.04}, "Ti3": {"Vzz_1e21_V_per_m2": 1.97, "asymmetry": 0.51, "Vzz_axis": "at 89° to its shortest bond (to Si)", "isotope": "49Ti", "quadrupole_coupling_size_MHz": 11.8, "highest_NQR_line_MHz": 2.45}, "Sn": {"Vzz_1e21_V_per_m2": 11.3, "asymmetry": 0.88}, "Si": {"Vzz_1e21_V_per_m2": -1.11, "asymmetry": 0.0}}}, "structure": {"cell": {"a": 8.108, "c": 5.52}, "sites": [["Ti", "2c", "1/3", "2/3", 0], ["Ti", "2d", "1/3", "2/3", 0.5], ["Ti", "6k", 0.2542, 0, 0.2577], ["Sn", "6k", 0.391, 0, 0.7518], ["Si", "1a", 0, 0, 0]], "relaxed_in": "r²SCAN", "starting_structure": "a guess, made by putting other elements into another crystal's structure, and relaxing or resizing it with learned potentials"}, "ground_state": {"method": "r²SCAN", "program": "dft", "energy_above_hull_meV_per_atom": 0, "magnetic_order": "antiferromagnetic"}, "notes_on_the_results": {"notes": ["At Sn and Si, a coarser mesh of k-points may change the gradient by up to a quarter, or by 0.04 × 10²¹ V/m² where it is small.", "Where the asymmetry is near 1, Vzz's sign and axis say little.", "The remaining notes are on the crystal's structure and ground state.", "Only some starts reach its moments, and DFT often gives such a metal moments that the real one lacks, so this one's may not be real."]}, "run_times": {"this_property": ["r²SCAN single point with electric field gradients, 2 runs (34 atoms, spin-polarised): 2.3 min (81 k-points) and 4.1 min (245 k-points) on 16 vCPUs (AMD EPYC)."]}}